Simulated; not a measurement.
{"material": "AuGa₂ on β-Ga₂O₃(100)", "family": "contacts to zinc oxide and gallium oxide", "design": {"semiconductor": "beta-Ga2O3", "face": "(100)", "contact": "AuGa2"}, "name": "AuGa₂ on β-Ga₂O₃(100)", "semiconductor": "beta-Ga2O3", "semiconductor_face": "(100)", "contact": "AuGa2", "contact_structure": "fluorite type", "contact_space_group": "Fm-3m", "spin": "none, so any magnetic order is left out", "terminating_element": null, "segregated_element": null, "method": "Periodic cells of alternating semiconductor and contact, each with two interfaces and its own orientation of the contact, which takes the strain. The learned potential PET-MAD chose each cell's endings and arrangement. The DFT code then relaxed all but the semiconductor's middle in r²SCAN (PAW, 480 eV). A barrier joins r²SCAN's Fermi level to the bulk's HSE06 band edges through the electrostatic potential in that middle. It and the interface energy are means of the cell's two interfaces. The interface energy is against the bulk semiconductor and the strained contact, whose strain energy is the learned potential's, at the chemical potentials given, which are in the middle of any range that is left free, and against the pure element for any added atoms. That with no reservoir has each cell at the potentials that favour it least, of those that the two crystals allow. A relaxation has settled once its forces are under 0.12 eV/Å and the next step promises under 0.03 eV, or once they are under 0.35 eV/Å and two steps have gained under 0.03 eV.", "check_against_measurements": {"summary": "This method failed its comparison with measurements on such contacts. Against published electron barriers of 28 contacts on ZnO and β-Ga₂O₃, it was 0.57 eV off (root mean square), and 0.28 eV too low on average. The difference between two contacts was 0.75 eV off, which is worse than the 0.25 eV of predicting none, as it makes barriers vary with the metal far more than measured ones do. Compounds and interface energies are unchecked. That comparison came before the search was made to favour stoichiometric faces, and a rerun of most of its cases was still worse than predicting none. The calculated gaps of ZnO and β-Ga₂O₃ are only 2.50 and 4.19 eV, against a measured 3.35 (as quoted in Allen's thesis, University of Canterbury, 2008) and 4.88 (as quoted by Mock et al., Physical Review B 96, 245205, 2017), so hole barriers are probably too low. So these values are this method's, and aren't known to be a real contact's.", "properties": {}}, "notes": ["every interface is clean and at 0 K; the search lets the outer 3 to 4 Å of each crystal mix, which for a reactive metal can take up most or all of the contact, as that may be only 11 Å thick", "the search is short and can miss the lowest arrangement, and the barriers have no image lowering or band bending", "the k-mesh is shifted to leave out the zone's centre, so states at a band's very edge aren't sampled; a negative barrier means that the Fermi level lies in the band, and its size is rough", "in choosing the cells, any more or less O than a stoichiometric face has was priced at whichever end of the semiconductor's range of chemical potentials favours it least"], "caution": "Some of these results are doubtful; see the notes after them.", "electron_barrier_eV": 0.53, "hole_barrier_eV": 3.65, "hse06_band_gap_eV": 4.19, "interface_energy_J_per_m2": 1.28, "interface_energy_with_no_reservoir_J_per_m2": 1.36, "values_are": "means over the cells", "cells_without_a_result": 0, "barrier_standard_error_eV": 0.28, "barrier_standard_error_is": "from the difference between a cell's two interfaces", "chemical_potentials_against_the_elements_eV": {"Ga": -0.17, "O": -3.37, "Au": -0.34}, "cells": [{"contact_face": "(100)", "contact_strains_percent": [-0.4, -4.8], "area_angstrom2": 35.3, "formula": "Au8Ga48O47", "electron_barrier_eV": 0.59, "hole_barrier_eV": 3.6, "interface_energy_J_per_m2": 1.24, "rough_electron_barriers_at_the_semiconductors_upper_and_lower_faces_from_the_field_in_its_middle_eV": [1.14, 0.04], "k_mesh": [6, 4, 1], "largest_force_eV_per_angstrom": 0.063, "relaxation_settled": true, "thickest_mixed_layer_angstrom": 0.0, "contact_atoms": 25, "contact_atoms_over_3.6_angstrom_from_the_semiconductors": 17, "structure_from_the_learned_potential": {"lattice_angstrom": [[0.0, 5.808, 0.0], [-6.077, 0.0, 0.0], [-1.331, -1.471, 37.189]], "species": ["Ga", "Ga", "Ga", "Au", "Ga", "Au", "Ga", "Ga", "Ga", "Ga", "O", "O", "O", "O", "O", "O", "Ga", "Ga", "O", "Ga", "Ga", "O", "O", "O", "O", "Ga", "Ga", "Ga", "Ga", "O", "O", "O", "O", "O", "O", "O", "O", "Ga", "Ga", "Ga", "Ga", "O", "O", "O", "O", "Ga", "Ga", "Ga", "Ga", "O", "O", "O", "O", "O", "O", "O", "O", "Ga", "Ga", "Ga", "Ga", "O", "O", "O", "O", "Ga", "Ga", "Ga", "Ga", "O", "O", "O", "O", "O", "O", "O", "O", "Ga", "Ga", "Ga", "Ga", "O", "O", "O", "O", "Ga", "Ga", "Ga", "Ga", "Au", "Au", "Ga", "Ga", "Ga", "Ga", "Au", "Au", "Ga", "Ga", "Ga", "Ga", "Au", "Au"], "cartesian_positions_angstrom": [[-6.304, 2.765, -17.125], [-3.197, 5.824, -17.372], [-0.44, 0.164, -16.911], [-4.749, 4.383, -15.916], [-3.02, 2.706, -16.981], [-2.866, 0.701, -14.866], [-2.751, 3.944, -14.343], [-0.255, 4.363, -13.988], [-4.517, 1.47, -13.005], [-1.383, 1.382, -12.995], [-5.967, 0.167, -13.062], [-6.057, 2.766, -12.891], [-3.149, 2.912, -12.803], [-1.541, 1.573, -11.08], [-4.527, 1.581, -11.056], [-1.511, 4.256, -10.944], [-3.048, 3.083, -10.86], [-6.072, 3.061, -10.842], [-4.577, 4.256, -10.882], [-1.517, 0.032, -9.997], [-4.564, 0.045, -9.983], [-3.033, 0.077, -8.987], [-0.009, 0.095, -8.982], [-3.03, 2.876, -8.942], [-0.005, 2.86, -8.934], [-4.553, 2.917, -7.88], [-1.522, 2.914, -7.867], [-3.039, 5.744, -7.034], [-0.002, 5.744, -7.033], [-4.558, 4.533, -7.026], [-1.519, 4.532, -7.016], [-4.56, 1.343, -6.89], [-1.519, 1.341, -6.884], [-3.039, 0.149, -5.065], [0.004, 0.149, -5.069], [-3.038, 2.77, -4.931], [0.0, 2.77, -4.931], [-1.519, 1.561, -4.864], [-4.557, 1.561, -4.864], [-3.038, 4.38, -4.054], [0.0, 4.38, -4.054], [-1.519, 4.423, -3.02], [-4.557, 4.423, -3.02], [-1.519, 1.426, -2.931], [-4.557, 1.426, -2.931], [0.0, 1.469, -1.897], [-3.038, 1.469, -1.897], [-1.519, 4.288, -1.087], [-4.557, 4.288, -1.087], [0.0, 3.079, -1.02], [-3.038, 3.079, -1.02], [0.0, 5.69, -0.913], [-3.038, 5.69, -0.913], [-1.519, 4.504, 0.913], [-4.557, 4.504, 0.913], [-1.519, 1.308, 1.02], [-4.557, 1.308, 1.02], [0.0, 0.099, 1.087], [-3.038, 0.099, 1.087], [-1.519, 2.918, 1.897], [-4.557, 2.918, 1.897], [0.0, 2.961, 2.931], [-3.038, 2.961, 2.931], [0.0, 5.772, 3.02], [-3.038, 5.772, 3.02], [-4.557, 0.006, 4.054], [-1.519, 0.006, 4.054], [0.0, 2.826, 4.864], [-3.038, 2.826, 4.864], [-4.557, 1.616, 4.931], [-1.519, 1.616, 4.931], [-4.559, 4.232, 5.061], [-1.522, 4.23, 5.061], [-3.045, 3.044, 6.88], [-0.001, 3.035, 6.881], [-0.004, 5.65, 6.956], [-3.029, 5.659, 6.969], [-4.549, 4.453, 7.051], [-1.512, 4.434, 7.052], [-0.052, 1.442, 7.821], [-3.09, 1.462, 7.826], [-4.613, 1.476, 8.892], [-1.571, 1.459, 8.893], [-1.445, 4.257, 8.989], [-4.481, 4.394, 8.993], [-2.962, 4.479, 10.095], [-6.005, 4.227, 10.093], [-1.975, 0.96, 10.717], [-5.012, 1.941, 10.726], [-6.052, 5.84, 12.083], [-3.014, 2.855, 12.087], [-4.511, 4.357, 13.621], [-1.475, 4.334, 13.62], [-4.508, 1.41, 13.745], [-1.477, 1.466, 13.741], [-2.956, 5.742, 15.297], [-6.02, 2.943, 15.282], [-1.46, 1.459, 16.838], [-4.463, 1.463, 16.809], [-4.481, 4.331, 16.862], [-1.447, 4.345, 16.919], [-2.955, 2.84, 18.474], [-5.996, 5.881, 18.386]]}, "structure_relaxed_in_r2scan": {"lattice_angstrom": [[0.0, 5.808, 0.0], [-6.077, 0.0, 0.0], [-1.349, -1.345, 37.038]], "species": ["Ga", "Ga", "Ga", "Au", "Ga", "Au", "Ga", "Ga", "Ga", "Ga", "O", "O", "O", "O", "O", "O", "Ga", "Ga", "O", "Ga", "Ga", "O", "O", "O", "O", "Ga", "Ga", "Ga", "Ga", "O", "O", "O", "O", "O", "O", "O", "O", "Ga", "Ga", "Ga", "Ga", "O", "O", "O", "O", "Ga", "Ga", "Ga", "Ga", "O", "O", "O", "O", "O", "O", "O", "O", "Ga", "Ga", "Ga", "Ga", "O", "O", "O", "O", "Ga", "Ga", "Ga", "Ga", "O", "O", "O", "O", "O", "O", "O", "O", "Ga", "Ga", "Ga", "Ga", "O", "O", "O", "O", "Ga", "Ga", "Ga", "Ga", "Au", "Au", "Ga", "Ga", "Ga", "Ga", "Au", "Au", "Ga", "Ga", "Ga", "Ga", "Au", "Au"], "cartesian_positions_angstrom": [[-6.282, 2.698, -17.051], [-3.024, 5.799, -17.251], [-0.332, 0.095, -17.015], [-4.696, 4.321, -15.956], [-2.959, 2.676, -16.99], [-2.876, 0.532, -14.728], [-2.66, 3.773, -14.429], [-0.263, 4.378, -14.069], [-4.518, 1.475, -12.978], [-1.365, 1.349, -12.97], [-5.931, 0.156, -13.066], [-6.063, 2.774, -12.878], [-3.201, 2.925, -12.807], [-1.532, 1.592, -11.052], [-4.531, 1.595, -11.022], [-1.524, 4.27, -10.919], [-3.058, 3.099, -10.878], [-6.08, 3.079, -10.867], [-4.584, 4.267, -10.843], [-1.526, 0.05, -9.985], [-4.572, 0.061, -9.968], [-3.04, 0.091, -8.965], [-0.018, 0.103, -8.959], [-3.035, 2.89, -8.932], [-0.011, 2.882, -8.931], [-4.559, 2.927, -7.891], [-1.524, 2.924, -7.875], [-3.041, 5.748, -7.032], [-0.005, 5.749, -7.029], [-4.562, 4.538, -7.007], [-1.523, 4.535, -6.995], [-4.559, 1.352, -6.882], [-1.523, 1.349, -6.873], [-3.043, 0.155, -5.049], [-0.0, 0.156, -5.048], [-3.038, 2.77, -4.931], [0.0, 2.77, -4.931], [-1.519, 1.561, -4.864], [-4.557, 1.561, -4.864], [-3.038, 4.38, -4.054], [0.0, 4.38, -4.054], [-1.519, 4.423, -3.02], [-4.557, 4.423, -3.02], [-1.519, 1.426, -2.931], [-4.557, 1.426, -2.931], [0.0, 1.469, -1.897], [-3.038, 1.469, -1.897], [-1.519, 4.288, -1.087], [-4.557, 4.288, -1.087], [0.0, 3.079, -1.02], [-3.038, 3.079, -1.02], [0.0, 5.69, -0.913], [-3.038, 5.69, -0.913], [-1.519, 4.504, 0.913], [-4.557, 4.504, 0.913], [-1.519, 1.308, 1.02], [-4.557, 1.308, 1.02], [0.0, 0.099, 1.087], [-3.038, 0.099, 1.087], [-1.519, 2.918, 1.897], [-4.557, 2.918, 1.897], [0.0, 2.961, 2.931], [-3.038, 2.961, 2.931], [0.0, 5.772, 3.02], [-3.038, 5.772, 3.02], [-4.557, 0.006, 4.054], [-1.519, 0.006, 4.054], [0.0, 2.826, 4.864], [-3.038, 2.826, 4.864], [-4.557, 1.616, 4.931], [-1.519, 1.616, 4.931], [-4.559, 4.225, 5.035], [-1.523, 4.223, 5.035], [-3.047, 3.043, 6.858], [-0.004, 3.032, 6.861], [-0.004, 5.646, 6.932], [-3.035, 5.657, 6.956], [-4.552, 4.447, 7.058], [-1.515, 4.433, 7.062], [-0.052, 1.433, 7.81], [-3.091, 1.462, 7.819], [-4.615, 1.481, 8.871], [-1.57, 1.457, 8.87], [-1.458, 4.264, 8.977], [-4.499, 4.374, 8.978], [-2.984, 4.549, 10.1], [-6.021, 4.166, 10.113], [-1.938, 0.966, 10.718], [-4.982, 1.913, 10.737], [-6.002, 5.802, 12.072], [-2.968, 2.886, 12.078], [-4.484, 4.35, 13.63], [-1.43, 4.335, 13.616], [-4.496, 1.422, 13.718], [-1.436, 1.448, 13.721], [-2.952, 5.771, 15.217], [-5.99, 2.915, 15.308], [-1.468, 1.432, 16.763], [-4.417, 1.442, 16.751], [-4.436, 4.356, 16.773], [-1.45, 4.384, 16.782], [-2.92, 2.881, 18.36], [-5.987, 5.853, 18.336]]}}, {"contact_face": "(110)", "contact_strains_percent": [5.7, -4.8], "area_angstrom2": 52.9, "formula": "Au14Ga71O72", "electron_barrier_eV": 0.48, "hole_barrier_eV": 3.71, "interface_energy_J_per_m2": 1.32, "rough_electron_barriers_at_the_semiconductors_upper_and_lower_faces_from_the_field_in_its_middle_eV": [0.61, 0.34], "k_mesh": [6, 4, 1], "largest_force_eV_per_angstrom": 0.048, "relaxation_settled": true, "thickest_mixed_layer_angstrom": 0.0, "contact_atoms": 37, "contact_atoms_over_3.6_angstrom_from_the_semiconductors": 27, "structure_from_the_learned_potential": {"lattice_angstrom": [[0.0, 5.808, 0.0], [-9.115, 0.0, 0.0], [-2.308, -1.563, 38.524]], "species": ["Ga", "Ga", "Au", "Au", "Ga", "Ga", "Ga", "Au", "Au", "Ga", "Ga", "O", "O", "O", "O", "Ga", "O", "Ga", "O", "Ga", "Ga", "Ga", "Ga", "O", "O", "O", "O", "O", "O", "Ga", "Ga", "Ga", "Ga", "Ga", "Ga", "O", "O", "O", "O", "O", "O", "O", "O", "O", "O", "O", "O", "Ga", "Ga", "Ga", "Ga", "Ga", "Ga", "O", "O", "O", "O", "O", "O", "Ga", "Ga", "Ga", "Ga", "Ga", "Ga", "O", "O", "O", "O", "O", "O", "O", "O", "O", "O", "O", "O", "Ga", "Ga", "Ga", "Ga", "Ga", "Ga", "O", "O", "O", "O", "O", "O", "Ga", "Ga", "Ga", "Ga", "Ga", "Ga", "O", "O", "O", "O", "O", "O", "O", "O", "O", "O", "O", "O", "Ga", "Ga", "Ga", "Ga", "Ga", "Ga", "O", "O", "O", "O", "O", "O", "Ga", "Ga", "Ga", "Ga", "Ga", "Ga", "O", "O", "O", "O", "O", "O", "Ga", "Au", "Au", "Ga", "Au", "Au", "Ga", "Ga", "Ga", "Ga", "Au", "Au", "Ga", "Ga", "Ga", "Ga", "Au", "Au", "Ga", "Ga", "Ga", "Ga", "Au", "Au", "Ga", "Ga"], "cartesian_positions_angstrom": [[-6.806, 4.384, -15.74], [-2.3, 4.415, -15.696], [-9.096, 5.617, -15.723], [-4.568, -0.017, -15.273], [-2.09, 1.329, -15.571], [-6.998, 1.346, -15.622], [-9.089, 3.601, -13.971], [-6.643, 2.896, -13.639], [-2.414, 2.902, -13.615], [-4.532, 1.515, -13.169], [-4.537, 4.288, -13.138], [-4.544, 1.573, -11.111], [-4.546, 4.27, -11.076], [-7.655, 1.644, -10.975], [-1.465, 1.647, -10.975], [-2.936, 2.929, -10.852], [-7.658, 4.224, -10.945], [-6.188, 2.929, -10.886], [-1.464, 4.222, -10.939], [-9.117, 2.928, -10.685], [-7.614, 0.037, -10.039], [-1.497, 0.038, -10.037], [-4.553, 0.029, -10.023], [-3.035, 0.058, -9.026], [-6.074, 0.057, -9.033], [-9.113, 0.062, -8.985], [-3.048, 2.904, -8.937], [-6.066, 2.904, -8.958], [-9.117, 2.899, -8.809], [-4.563, 2.93, -7.876], [-1.55, 2.93, -7.822], [-7.56, 2.929, -7.835], [-3.043, 5.757, -7.04], [-6.072, 5.758, -7.042], [0.002, 5.74, -7.041], [-4.558, 4.546, -7.028], [-7.575, 4.547, -6.998], [-1.536, 4.549, -6.991], [-4.559, 1.348, -6.91], [-7.573, 1.338, -6.892], [-1.538, 1.336, -6.888], [-3.048, 0.154, -5.065], [0.002, 0.151, -5.072], [-6.067, 0.153, -5.065], [-3.038, 2.77, -4.931], [0.0, 2.77, -4.931], [-6.076, 2.77, -4.931], [-1.519, 1.561, -4.864], [-7.596, 1.561, -4.864], [-4.557, 1.561, -4.864], [-3.038, 4.38, -4.054], [0.0, 4.38, -4.054], [-6.076, 4.38, -4.054], [-1.519, 4.423, -3.02], [-7.596, 4.423, -3.02], [-4.557, 4.423, -3.02], [-1.519, 1.426, -2.931], [-7.596, 1.426, -2.931], [-4.557, 1.426, -2.931], [0.0, 1.469, -1.897], [-6.076, 1.469, -1.897], [-3.038, 1.469, -1.897], [-1.519, 4.288, -1.087], [-7.596, 4.288, -1.087], [-4.557, 4.288, -1.087], [0.0, 3.079, -1.02], [-6.076, 3.079, -1.02], [-3.038, 3.079, -1.02], [0.0, 5.69, -0.913], [-6.076, 5.69, -0.913], [-3.038, 5.69, -0.913], [-1.519, 4.504, 0.913], [-7.596, 4.504, 0.913], [-4.557, 4.504, 0.913], [-1.519, 1.308, 1.02], [-7.596, 1.308, 1.02], [-4.557, 1.308, 1.02], [0.0, 0.099, 1.087], [-6.076, 0.099, 1.087], [-3.038, 0.099, 1.087], [-1.519, 2.918, 1.897], [-7.596, 2.918, 1.897], [-4.557, 2.918, 1.897], [0.0, 2.961, 2.931], [-6.076, 2.961, 2.931], [-3.038, 2.961, 2.931], [0.0, 5.772, 3.02], [-6.076, 5.772, 3.02], [-3.038, 5.772, 3.02], [-7.596, 0.006, 4.054], [-4.557, 0.006, 4.054], [-1.519, 0.006, 4.054], [0.0, 2.826, 4.864], [-6.076, 2.826, 4.864], [-3.038, 2.826, 4.864], [-7.596, 1.616, 4.931], [-4.557, 1.616, 4.931], [-1.519, 1.616, 4.931], [-7.603, 4.233, 5.063], [-4.556, 4.233, 5.067], [-1.512, 4.233, 5.063], [-3.023, 3.044, 6.887], [-6.09, 3.045, 6.884], [-9.114, 3.038, 6.899], [-6.092, 5.634, 6.99], [-3.024, 5.634, 6.994], [-0.0, 5.641, 7.024], [-4.558, 4.443, 7.046], [-1.515, 4.432, 7.048], [-7.601, 4.432, 7.048], [-3.012, 1.449, 7.817], [-6.098, 1.449, 7.812], [0.001, 1.455, 7.858], [-4.557, 1.464, 8.809], [-1.513, 1.495, 8.912], [-7.597, 1.496, 8.909], [-4.56, 4.297, 9.001], [-1.513, 4.32, 9.038], [-7.6, 4.321, 9.038], [-3.051, 4.308, 10.046], [-6.065, 4.306, 10.053], [0.001, 4.418, 10.051], [-4.557, 1.413, 10.682], [-1.593, 1.404, 10.824], [-7.522, 1.404, 10.817], [-6.031, 0.133, 10.947], [-3.082, 0.133, 10.945], [-3.078, 2.688, 10.971], [-6.039, 2.687, 10.981], [0.002, 0.232, 10.987], [0.006, 2.857, 11.15], [0.007, 3.009, 13.139], [-7.218, 1.359, 13.69], [-1.933, 1.447, 13.667], [-0.072, 5.541, 13.984], [-2.503, 4.256, 14.235], [-6.806, 4.206, 14.316], [-4.665, 5.752, 14.177], [-4.63, 2.662, 14.226], [-2.363, 5.67, 16.431], [-6.85, 5.634, 16.525], [-4.612, 1.296, 16.553], [-0.038, 1.156, 16.398], [-6.913, 2.691, 16.497], [-2.298, 2.679, 16.386], [-4.622, 2.777, 18.661], [-0.034, 2.722, 18.517], [-6.894, 4.176, 18.733], [-2.317, 4.16, 18.56], [-0.042, 5.534, 18.608], [-4.61, 5.564, 18.658], [-6.87, 5.602, 20.979], [-2.316, 5.645, 20.709], [0.016, 1.25, 20.707], [-4.643, 1.242, 20.8], [-2.311, 2.586, 20.626], [-6.872, 2.716, 20.9]]}, "structure_relaxed_in_r2scan": {"lattice_angstrom": [[0.0, 5.808, 0.0], [-9.115, 0.0, 0.0], [-2.284, -1.571, 38.343]], "species": ["Ga", "Ga", "Au", "Au", "Ga", "Ga", "Ga", "Au", "Au", "Ga", "Ga", "O", "O", "O", "O", "Ga", "O", "Ga", "O", "Ga", "Ga", "Ga", "Ga", "O", "O", "O", "O", "O", "O", "Ga", "Ga", "Ga", "Ga", "Ga", "Ga", "O", "O", "O", "O", "O", "O", "O", "O", "O", "O", "O", "O", "Ga", "Ga", "Ga", "Ga", "Ga", "Ga", "O", "O", "O", "O", "O", "O", "Ga", "Ga", "Ga", "Ga", "Ga", "Ga", "O", "O", "O", "O", "O", "O", "O", "O", "O", "O", "O", "O", "Ga", "Ga", "Ga", "Ga", "Ga", "Ga", "O", "O", "O", "O", "O", "O", "Ga", "Ga", "Ga", "Ga", "Ga", "Ga", "O", "O", "O", "O", "O", "O", "O", "O", "O", "O", "O", "O", "Ga", "Ga", "Ga", "Ga", "Ga", "Ga", "O", "O", "O", "O", "O", "O", "Ga", "Ga", "Ga", "Ga", "Ga", "Ga", "O", "O", "O", "O", "O", "O", "Ga", "Au", "Au", "Ga", "Au", "Au", "Ga", "Ga", "Ga", "Ga", "Au", "Au", "Ga", "Ga", "Ga", "Ga", "Au", "Au", "Ga", "Ga", "Ga", "Ga", "Au", "Au", "Ga", "Ga"], "cartesian_positions_angstrom": [[-6.787, 4.431, -15.68], [-2.213, 4.445, -15.626], [-9.046, 5.696, -15.597], [-4.506, -0.018, -15.202], [-2.101, 1.354, -15.592], [-6.915, 1.378, -15.629], [-9.09, 3.693, -13.85], [-6.67, 2.898, -13.566], [-2.393, 2.902, -13.556], [-4.522, 1.55, -13.183], [-4.541, 4.27, -13.133], [-4.551, 1.573, -11.082], [-4.545, 4.265, -11.046], [-7.648, 1.641, -10.934], [-1.477, 1.641, -10.934], [-2.944, 2.922, -10.842], [-7.647, 4.227, -10.895], [-6.182, 2.93, -10.872], [-1.482, 4.221, -10.903], [-9.118, 2.927, -10.724], [-7.616, 0.039, -10.016], [-1.503, 0.034, -10.019], [-4.557, 0.03, -10.009], [-3.042, 0.053, -8.989], [-6.073, 0.054, -8.992], [-9.119, 0.059, -8.949], [-3.055, 2.904, -8.909], [-6.062, 2.906, -8.924], [-9.119, 2.905, -8.817], [-4.564, 2.935, -7.86], [-1.545, 2.931, -7.834], [-7.571, 2.932, -7.846], [-3.042, 5.752, -7.038], [-6.076, 5.754, -7.039], [-0.001, 5.735, -7.036], [-4.56, 4.541, -6.976], [-7.58, 4.538, -6.962], [-1.537, 4.539, -6.955], [-4.559, 1.347, -6.879], [-7.578, 1.341, -6.87], [-1.538, 1.339, -6.866], [-3.046, 0.161, -5.035], [0.001, 0.159, -5.044], [-6.071, 0.161, -5.035], [-3.038, 2.77, -4.931], [0.0, 2.77, -4.931], [-6.076, 2.77, -4.931], [-1.519, 1.561, -4.864], [-7.596, 1.561, -4.864], [-4.557, 1.561, -4.864], [-3.038, 4.38, -4.054], [0.0, 4.38, -4.054], [-6.076, 4.38, -4.054], [-1.519, 4.423, -3.02], [-7.596, 4.423, -3.02], [-4.557, 4.423, -3.02], [-1.519, 1.426, -2.931], [-7.596, 1.426, -2.931], [-4.557, 1.426, -2.931], [0.0, 1.469, -1.897], [-6.076, 1.469, -1.897], [-3.038, 1.469, -1.897], [-1.519, 4.288, -1.087], [-7.596, 4.288, -1.087], [-4.557, 4.288, -1.087], [0.0, 3.079, -1.02], [-6.076, 3.079, -1.02], [-3.038, 3.079, -1.02], [0.0, 5.69, -0.913], [-6.076, 5.69, -0.913], [-3.038, 5.69, -0.913], [-1.519, 4.504, 0.913], [-7.596, 4.504, 0.913], [-4.557, 4.504, 0.913], [-1.519, 1.308, 1.02], [-7.596, 1.308, 1.02], [-4.557, 1.308, 1.02], [0.0, 0.099, 1.087], [-6.076, 0.099, 1.087], [-3.038, 0.099, 1.087], [-1.519, 2.918, 1.897], [-7.596, 2.918, 1.897], [-4.557, 2.918, 1.897], [0.0, 2.961, 2.931], [-6.076, 2.961, 2.931], [-3.038, 2.961, 2.931], [0.0, 5.772, 3.02], [-6.076, 5.772, 3.02], [-3.038, 5.772, 3.02], [-7.596, 0.006, 4.054], [-4.557, 0.006, 4.054], [-1.519, 0.006, 4.054], [0.0, 2.826, 4.864], [-6.076, 2.826, 4.864], [-3.038, 2.826, 4.864], [-7.596, 1.616, 4.931], [-4.557, 1.616, 4.931], [-1.519, 1.616, 4.931], [-7.606, 4.224, 5.034], [-4.558, 4.225, 5.039], [-1.512, 4.224, 5.034], [-3.026, 3.045, 6.863], [-6.096, 3.045, 6.861], [-9.12, 3.038, 6.879], [-6.097, 5.641, 6.952], [-3.027, 5.641, 6.954], [-0.005, 5.65, 6.989], [-4.562, 4.448, 7.042], [-1.518, 4.435, 7.05], [-7.606, 4.435, 7.049], [-3.014, 1.447, 7.818], [-6.112, 1.446, 7.814], [-0.007, 1.452, 7.872], [-4.564, 1.457, 8.784], [-1.524, 1.494, 8.902], [-7.603, 1.495, 8.898], [-4.564, 4.3, 8.964], [-1.519, 4.323, 9.006], [-7.606, 4.323, 9.004], [-3.058, 4.303, 10.031], [-6.069, 4.304, 10.032], [-0.004, 4.418, 10.037], [-4.566, 1.408, 10.67], [-1.602, 1.399, 10.852], [-7.53, 1.403, 10.843], [-6.036, 0.131, 10.901], [-3.096, 0.128, 10.902], [-3.092, 2.684, 10.929], [-6.04, 2.686, 10.936], [-0.006, 0.241, 10.932], [-0.0, 2.864, 11.122], [-0.018, 3.018, 13.13], [-7.204, 1.359, 13.61], [-1.949, 1.399, 13.61], [-0.066, 5.496, 14.094], [-2.448, 4.217, 14.195], [-6.851, 4.187, 14.292], [-4.672, 5.735, 14.19], [-4.642, 2.749, 14.277], [-2.385, 5.696, 16.364], [-6.827, 5.681, 16.487], [-4.61, 1.278, 16.523], [-0.037, 1.158, 16.337], [-6.892, 2.657, 16.486], [-2.308, 2.633, 16.401], [-4.52, 2.83, 18.575], [-0.006, 2.751, 18.416], [-6.829, 4.174, 18.653], [-2.254, 4.207, 18.489], [0.011, 5.533, 18.561], [-4.548, 5.565, 18.637], [-6.831, 5.653, 20.865], [-2.257, 5.693, 20.672], [0.064, 1.302, 20.591], [-4.596, 1.302, 20.674], [-2.259, 2.635, 20.567], [-6.822, 2.727, 20.827]]}}], "notes_on_the_results": {"notes": ["at electron barriers under 0.31 eV the Fermi level is inside r²SCAN's own conduction band, whose electrons may hold the barrier up", "the search could add or remove atoms at the chemical potentials given, as if from a reservoir, and the interface energy includes what that gained; had the two crystals been their only source, with pure elements left over, the same cells would give 1.36 J/m², or less if those elements reacted in turn", "the valence edge is the highest level on the k-mesh, without spin–orbit coupling, so the gap and the hole barrier may be a little over this method's converged values"]}, "run_times": ["structure search with the learned potential PET-MAD, 2 runs (103 to 157 atoms): 731 to 979 s each on 16 vCPUs (AMD EPYC).", "r²SCAN relaxation, 2 runs (103 to 157 atoms): 142 to 252 s each on 16 vCPUs (AMD EPYC, Intel Xeon).", "r²SCAN single point (103 atoms): 321 s on 16 vCPUs (AMD EPYC).", "r²SCAN single point (157 atoms): 268 s on 16 vCPUs (AMD EPYC)."]}